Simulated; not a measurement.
{"formula": "AlPS4", "space_group": "I222", "property": "infrared spectrum", "method": {"name": "r²SCAN+rVV10, from the harmonic vibrations at Γ and the Born charges, with the response to a field in r²SCAN", "program": "dft", "known_error": "In our tests of r²SCAN on 200 measured infrared and Raman lines of 41 crystals, half of the frequencies were within 1.6% and nine in ten within 7%, soft ones worst, but no intensity was compared with a measurement."}, "notes": ["By symmetry, the optical modes are 3A, seen in Raman spectra alone; and 4B1 + 4B2 + 4B3, seen in both Raman and infrared spectra.", "Only a few kinds of bond are examined in naming a mode's motion, so it may also stretch others.", "The lines are at their harmonic, transverse frequencies. Stability away from Γ wasn't calculated. Intensities are areas, averaged over directions and for a mole of the formula as it's written. A relative one has the largest as 100, and is null where symmetry forbids the line. Brackets give the direction of the field that is absorbed. Only the main shares of the kinetic energy are given.", "The remaining notes are on the crystal's structure and ground state.", "The gap in r²SCAN+rVV10 is typically 20 to 30% too narrow, by our tests."], "structure": {"cell": {"a": 5.652, "b": 5.681, "c": 9.124}, "sites": [["Al", "2a", 0, 0, 0], ["P", "2b", 0.5, 0, 0], ["S", "8k", 0.2233, 0.2941, 0.3765]], "relaxed_in": "r²SCAN+rVV10", "starting_structure": "a calculated one from the Materials Project"}, "values": {"infrared_active_lines": 12, "strongest_line_cm-1": 446, "its_intensity_km_per_mol": 1477, "total_intensity_km_per_mol": 2070, "highest_polar_longitudinal_frequency_cm-1": 600, "lines": [{"frequency_cm-1": 73, "symmetry": "B3 (∥ a)", "relative_intensity": 0, "raman_active": true, "kinetic_energy": "S 100%"}, {"frequency_cm-1": 130, "symmetry": "B2 (∥ b)", "relative_intensity": 0, "raman_active": true, "kinetic_energy": "S 67%, Al 30%"}, {"frequency_cm-1": 136, "symmetry": "B1 (∥ c)", "relative_intensity": 0, "raman_active": true, "kinetic_energy": "S 65%, Al 32%"}, {"frequency_cm-1": 145, "symmetry": "A", "relative_intensity": null, "raman_active": true, "kinetic_energy": "S 100%"}, {"frequency_cm-1": 214, "symmetry": "B2 (∥ b)", "relative_intensity": 0, "raman_active": true, "kinetic_energy": "S 73%, P 23%"}, {"frequency_cm-1": 224, "symmetry": "B1 (∥ c)", "relative_intensity": 0, "raman_active": true, "kinetic_energy": "S 72%, P 23%"}, {"frequency_cm-1": 334, "symmetry": "B3 (∥ a)", "relative_intensity": 0, "raman_active": true, "kinetic_energy": "S 70%, Al 17%"}, {"frequency_cm-1": 348, "symmetry": "A", "relative_intensity": null, "raman_active": true, "kinetic_energy": "S 100%"}, {"frequency_cm-1": 387, "symmetry": "B1 (∥ c)", "relative_intensity": 1, "raman_active": true, "kinetic_energy": "S 53%, Al 41%"}, {"frequency_cm-1": 393, "symmetry": "B2 (∥ b)", "relative_intensity": 0, "raman_active": true, "kinetic_energy": "S 50%, Al 43%"}, {"frequency_cm-1": 427, "symmetry": "A", "relative_intensity": null, "raman_active": true, "kinetic_energy": "S 100%"}, {"frequency_cm-1": 446, "symmetry": "B3 (∥ a)", "relative_intensity": 100, "raman_active": true, "kinetic_energy": "Al 46%, S 31%, P 23%"}, {"frequency_cm-1": 564, "symmetry": "B1 (∥ c)", "relative_intensity": 18, "raman_active": true, "kinetic_energy": "P 51%, S 41%", "motion": "stretches P–S"}, {"frequency_cm-1": 570, "symmetry": "B2 (∥ b)", "relative_intensity": 14, "raman_active": true, "kinetic_energy": "P 51%, S 41%", "motion": "stretches P–S"}, {"frequency_cm-1": 590, "symmetry": "B3 (∥ a)", "relative_intensity": 4, "raman_active": true, "kinetic_energy": "P 46%, S 30%, Al 23%", "motion": "stretches P–S"}]}, "ground_state": {"method": "r²SCAN+rVV10", "program": "dft", "energy_above_hull_meV_per_atom": 10, "magnetic_order": "none"}, "notes_on_the_results": {"notes": ["The Born charges, as means over directions and each element's atoms, are 2.24 for Al, 2.52 for P and −1.19 for S. A line's dipole needn't follow from the mean Born charges, since their principal values run from 1.27 to 3.96 for Al, from 1.72 to 3.96 for P and from −2.01 to −0.46 for S.", "The remaining notes are on the crystal's structure and ground state.", "The crystal lies 10 meV per atom above another structure of this formula, one built by analogy with a form of GaPS₄, in space group P2_1/c."]}, "run_times": {"this_property": ["r²SCAN+rVV10 finite-difference Γ-point phonons with their ground state (6 atoms, 5×5×5 k-mesh): 33 s on 16 vCPUs (AMD EPYC).", "r²SCAN DFPT permittivity and Born charges with their ground state (6 atoms, 5×5×5 k-mesh, further k-points of its own for the field's response): 6 s on 16 vCPUs (AMD EPYC).", "Together these used 10 vCPU-minutes."]}}